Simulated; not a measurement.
{"formula": "CaMg11Al", "space_group": "C2/m", "property": "electric field gradients and quadrupole couplings", "method": {"name": "r²SCAN", "program": "dft", "known_error": "In our tests on 74 crystals, 83 quadrupole couplings of various elements lay typically 10% from the measured ones, and within 25% four times in five, though small ones can be far off."}, "notes": ["The gradients are for atoms at rest. Vzz is the tensor's principal value of largest size. A coupling is the size of eQVzz/h, for the isotope's tabulated quadrupole moment Q (Stone, IAEA, INDC(NDS)-0833, 2021). A site's number counts its element's sites in the structure's order."], "caution": "Some of these results are doubtful; see the notes after them.", "values": {"sites": {"Ca": {"Vzz_1e21_V_per_m2": 0.67, "asymmetry": 0.58, "isotope": "43Ca", "quadrupole_coupling_size_MHz": 0.662, "highest_NQR_line_MHz": 0.137}, "Mg1": {"Vzz_1e21_V_per_m2": -0.44, "asymmetry": 0.17, "isotope": "25Mg", "quadrupole_coupling_size_MHz": 2.11, "highest_NQR_line_MHz": 0.628}, "Mg2": {"Vzz_1e21_V_per_m2": 0.48, "asymmetry": 0.97, "isotope": "25Mg", "quadrupole_coupling_size_MHz": 2.3, "highest_NQR_line_MHz": 0.613}, "Mg3": {"Vzz_1e21_V_per_m2": 0.6, "asymmetry": 0.92, "isotope": "25Mg", "quadrupole_coupling_size_MHz": 2.87, "highest_NQR_line_MHz": 0.77}, "Mg4": {"Vzz_1e21_V_per_m2": 0.33, "asymmetry": 0.34, "isotope": "25Mg", "quadrupole_coupling_size_MHz": 1.57, "highest_NQR_line_MHz": 0.46}, "Al": {"Vzz_1e21_V_per_m2": -0.87, "asymmetry": 0.22, "Vzz_axis": "at 35° to its shortest bond (to Mg)", "isotope": "27Al", "quadrupole_coupling_size_MHz": 3.09, "highest_NQR_line_MHz": 0.917}}}, "structure": {"cell": {"a": 5.819, "b": 14.532, "c": 7.763, "beta": 111.2}, "sites": [["Ca", "2a", 0, 0, 0], ["Mg", "2c", 0, 0, 0.5], ["Mg", "4e", 0.25, 0.25, 0], ["Mg", "8j", 0.1045, 0.394, 0.2181], ["Mg", "8j", 0.1779, 0.1744, 0.3564], ["Al", "2d", 0, 0.5, 0.5]], "relaxed_in": "r²SCAN", "starting_structure": "a calculated one from the Alexandria database"}, "ground_state": {"method": "r²SCAN", "program": "dft", "energy_above_hull_meV_per_atom": 29, "magnetic_order": "none"}, "notes_on_the_results": {"notes": ["By Löwdin's projections, Al's p orbital along the axis of Vzz holds 1.27 electrons, and the two across it 1.23 each on average. These counts move charge from anions to cations, so they compare only between sites with like neighbours, and to about 0.03 electron. In our tests an imbalance of under 0.2 electron followed the gradient poorly.", "At Ca, Mg1, Mg2, Mg3 and Mg4, a coarser mesh of k-points may change the gradient by up to a quarter, or by 0.04 × 10²¹ V/m² where it is small.", "Where the asymmetry is near 1, Vzz's sign and axis say little."]}, "run_times": {"this_property": ["r²SCAN single point with electric field gradients, 2 runs (13 atoms): 14 s (375 k-points) and 18 s (768 k-points) on 16 vCPUs (AMD EPYC).", "r²SCAN single point (13 atoms, 375 k-points): 17 s on 16 vCPUs (AMD EPYC).", "Together these used 13 vCPU-minutes."]}}